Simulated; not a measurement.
{"formula": "AgBiF5", "space_group": "C2/c", "property": "band gap and magnetic moments under pressure", "method": {"name": "r²SCAN, from cells of slightly less and more volume with the shape and atoms relaxed, at 0 K", "program": "dft", "known_error": "In our tests of r²SCAN on nine mostly stiff crystals without moments, the gap's dE/d ln V was on average 1.0 eV from the measured one and its dE/dP 7 meV per GPa, though a soft crystal's error per GPa can be many times that, and those tests say nothing of a magnet's slopes."}, "notes": ["The slopes leave out spin–orbit coupling, which can change them.", "The remaining notes are on the crystal's structure and ground state.", "r²SCAN can choose the wrong magnetic order, or give one to a crystal that really has none."], "caution": "Some of these results are doubtful; see the notes after them.", "structure": {"cell": {"a": 9.279, "b": 7.639, "c": 7.565, "beta": 112.9}, "sites": [["Ag", "4a", 0, 0, 0], ["Bi", "4e", 0, 0.4504, 0.25], ["F", "4e", 0, 0.1242, 0.25], ["F", "8f", 0.0058, 0.3352, 0.9488], ["F", "8f", 0.2413, 0.0309, 0.6298]], "relaxed_in": "r²SCAN", "starting_structure": "a calculated one from the Alexandria database"}, "values": {"gap_slope_with_pressure_meV_per_GPa": -23.9, "gap_slope_with_log_volume_eV": 1.36, "least_direct_gap_slope_with_log_volume_eV": 0.97, "log_moment_slope_with_log_volume": 0.29, "hydrostatic_bulk_modulus_GPa": 56.9}, "ground_state": {"method": "r²SCAN", "program": "dft", "energy_above_hull_meV_per_atom": 58, "band_gap_eV": 0.67, "band_gap_with_spin_orbit_eV": 0.63, "magnetic_order": "antiferromagnetic"}, "notes_on_the_results": {"notes": ["With 2% less and more volume (steps of 0.02 in ln V), and the shape and atoms relaxed, in the same magnetic order, the pressure changes by +1.23 and −1.04 GPa, which is a bulk modulus of 56.9 GPa. Each 1% of volume changes a by 0.29%, b by 0.56% and c by 0.23%, and the angles too.", "The r²SCAN gap changes by −26 meV when squeezed and by +28 meV when stretched, so dE/d ln V is 1.36 eV and dE/dP is −23.9 meV per GPa.", "The least direct gap changes by −19 meV when squeezed and by +20 meV when stretched, so its dE/d ln V is 0.97 eV and its dE/dP is −17.0 meV per GPa.", "The integral of the spin density's size, which is 0.12 μB per atom, changes by −0.62% when squeezed and by +0.54% when stretched, so d ln m/d ln V is 0.29.", "Its elastic constants didn't settle whether the structure is mechanically stable, and these results are for it with its symmetry kept.", "A slope of under 1 eV in the volume is within the method's error, so even its sign is unsure.", "The remaining notes are on the crystal's structure and ground state.", "The ground state's band edges weren't searched for again with spin–orbit coupling, so its gap with that may be too wide.", "Without a U, the gap in r²SCAN of a compound with moments on an open d shell can be several times too narrow."]}, "run_times": {"this_property": ["r²SCAN relaxation in a fixed cell, 9 runs (28 atoms, 72 k-points, spin-polarised): from 22 s (2 steps) to 64 s (6 steps) on 16 vCPUs (AMD EPYC), summing to 7.0 min.", "r²SCAN single point with band energies, 3 runs (28 atoms, 72 k-points, spin-polarised): from 31 s (bands at 35 k-points) to 32 s (bands at 39 k-points) on 16 vCPUs (AMD EPYC), summing to 94 s.", "Together these used 2.3 vCPU-hours."]}}